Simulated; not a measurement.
{"formula": "NaSn4(PO4)3", "space_group": "R3c", "property": "orbital make-up of the electronic states", "method": {"name": "r²SCAN, with Löwdin's projections of the states", "program": "our DFT code", "known_error": "In our tests on 61 crystals, our DFT code and VASP agreed within 0.05 eV on a centre and 1 point on a share nine times in ten, but another choice of orbitals often changes a share by 10 to 60% of itself, and typically moves a centre by 0.1 eV, or by 0.3 for an early metal's d and 0.7 for a metal's p."}, "notes": ["Our DFT code projects the states on free atoms' orbitals, made orthogonal by Löwdin's method, and our own script averages over energy, so counts and shares are approximate.", "A shell's centre is the mean energy of the middle 80% of its filled states, over all its element's atoms, and its marks are the means around their 10% and 90% points. Its count includes its share of the bonds, so a formally empty shell has one too.", "What a shell has below the lowest energy that is counted, as in the 2s bands of N, O and F, is left out, so its count can be short.", "Energies are from the valence-band top, and states are counted down to −12 eV, or −17 for Sn 5s. A shell may have gaps between its marks, so its centre is a mean and needn't be a level. Weight in a distant band can pull a mark far out, and the centre too.", "The shares of the highest filled and the lowest empty state are means over any states that are degenerate with them. Those within 0.3 eV can differ, since a flatter band nearby can outweigh that state.", "The rest of the states lies in shells that aren't named, such as most elements' outer s, or in no orbital, as between the atoms. Most metals' empty p shells aren't projected on, so their neighbours' counts and shares take in part of that weight.", "These states are calculated without spin–orbit coupling, which would split Sn 5p.", "The remaining notes are on the crystal's structure and ground state.", "The gap in r²SCAN is typically 20 to 30% too narrow, by our tests."], "values": {"filled_shells": {"Sn 5s": {"electrons_per_atom": 1.6, "centre_eV": -3.31, "lower_mark_eV": -8.4, "upper_mark_eV": -0.1}, "Sn 5p": {"electrons_per_atom": 1.1, "centre_eV": -2.95, "lower_mark_eV": -6.9, "upper_mark_eV": -0.2}, "P 3p": {"electrons_per_atom": 1.0, "centre_eV": -5.64, "lower_mark_eV": -7.3, "upper_mark_eV": -3.4}, "O 2p": {"electrons_per_atom": 5.0, "centre_eV": -3.46, "lower_mark_eV": -7.2, "upper_mark_eV": -1.2}}, "shares_within_0.3_eV_of_the_valence_band_top_percent": {"Sn 5s": 40, "O 2p": 38, "Sn 5p": 18, "P 3p": 1, "the rest": 3}, "shares_within_0.3_eV_of_the_conduction_band_bottom_percent": {"Sn 5p": 73, "O 2p": 9, "Sn 5s": 3, "P 3p": 1, "the rest": 13}, "shares_of_the_highest_filled_state_percent": {"O 2p": 42, "Sn 5s": 39, "Sn 5p": 16, "the rest": 3}, "shares_of_the_lowest_empty_state_percent": {"Sn 5p": 75, "O 2p": 8, "Sn 5s": 2, "P 3p": 1, "the rest": 14}}, "structure": {"cell": {"a": 9.649, "c": 24.315}, "sites": [["Na", "6a", 0, 0, 0.0028], ["Sn", "6a", 0, 0, 0.1489], ["Sn", "18b", 0.1382, 0.406, 0.4479], ["P", "18b", 0.005, 0.4553, 0.2421], ["O", "18b", 0.0228, 0.4821, 0.6865], ["O", "18b", 0.0453, 0.4371, 0.5662], ["O", "18b", 0.1491, 0.4019, 0.1183], ["O", "18b", 0.1718, 0.4901, 0.2612]], "relaxed_in": "r²SCAN", "starting_structure": "a measured one from the Crystallography Open Database"}, "ground_state": {"method": "r²SCAN", "program": "our DFT code", "energy_above_hull_meV_per_atom": 0, "magnetic_order": "none"}, "run_times": {"this_property": ["Our DFT code, r²SCAN single point with density of states (40 atoms, 4×4×4 k-mesh, 7×7×7 k-mesh for the density of states): 1.8 min on 16 vCPUs (AMD EPYC)."]}}